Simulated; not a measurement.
{"formula": "ZrO2", "space_group": "P2_1/c", "property": "quasiparticle band gap", "method": {"name": "G₀W₀ from r²SCAN, without phonons or spin–orbit coupling, but for the values that name the coupling", "program": "dft", "known_error": "In our tests on 47 oxides of early transition metals, G₀W₀ from r²SCAN was nearly always too wide: by 0.3 eV on average against ten band gaps, and by 1.2 against 37 edges of absorption. With Ti, V or Cr that is probably partly because our basis is incomplete."}, "notes": ["For the gap with spin–orbit coupling, each band edge is moved as the coupling moves it in r²SCAN.", "Excitons absorb light below this gap: by some tens of meV in a covalent semiconductor, by up to several tenths of an eV in an oxide, and by 1 to 4 eV where molecular ions or separate groups, such as NO₂⁻ or VO₄³⁻, hold them.", "The DFT code gives the quasiparticle levels, and our own scripts extrapolate them in plane waves and k-points and interpolate them onto a denser mesh of k-points.", "Coordinates of k are in the reciprocal axes of the conventional cell."], "caution": "Some of these results are doubtful; see the notes after them.", "structure": {"cell": {"a": 5.154, "b": 5.226, "c": 5.332, "beta": 99.41}, "sites": [["Zr", "4e", 0.2239, 0.0422, 0.2903], ["O", "4e", 0.0503, 0.7428, 0.5224], ["O", "4e", 0.4313, 0.1673, 0.6551]], "relaxed_in": "r²SCAN", "starting_structure": "a measured one from the Crystallography Open Database"}, "values": {"band_gap_eV": 5.58, "gap_type": "indirect, but nearly direct", "valence_top_at": "Γ", "conduction_bottom_at": "zone-boundary point k = (0.5, 0, 0)", "least_direct_gap_eV": 5.62, "least_direct_gap_at": "near k = (0.45, 0, 0.13)", "numerical_error_eV": 0.08, "quasiparticle_weight_at_valence_top": 0.76, "quasiparticle_weight_at_conduction_bottom": 0.81, "gap_between_the_same_states_in_r²SCAN_eV": 4.16, "gap_between_the_same_states_with_bare_exchange_eV": 14.6, "band_gap_with_spin_orbit_eV": 5.58, "least_direct_gap_with_spin_orbit_eV": 5.62}, "measured": ["Another published value of the band gap is 5.5 eV, at an unstated temperature, taken here to be of the form with space group P2_1/c (quoted by Choudhary et al., arXiv:1804.01032, 2018).", "A measured gap includes the effects of vibrations and of spin–orbit coupling, which usually narrow it, and an optical one is lower again by the exciton's binding. Where the gap is indirect, a value that isn't said to be direct or indirect may be the lowest direct gap.", "Measured: band gap 5.5 eV.", "Measured: smallest direct gap 5.3 eV (monoclinic, electron energy loss spectroscopy)."], "ground_state": {"method": "r²SCAN", "program": "dft", "energy_above_hull_meV_per_atom": 0, "band_gap_eV": 4.16, "magnetic_order": "none"}, "notes_on_the_results": {"notes": ["Other k-points, in another valley or along a flat band, lie so near an edge in energy that whether the gap is direct is too close to tell.", "On 48 k-points, with the screening and the empty bands cut off at 100 eV, G₀W₀'s gap is an unconverged 5.25 eV. Extrapolating the mesh, from 16 and 48 points, changes that by 0.00 eV. Extrapolating the basis, by runs with harder PAW files and cutoffs of up to 260 eV on a coarser mesh, and by a remainder that is fitted to higher cutoffs in small cells, changes it by +0.33 eV. The numerical error is about ±0.08 eV, mostly from the basis.", "Spin–orbit coupling changes r²SCAN's gap by under 0.02 eV."]}, "run_times": {"this_property": ["G₀W₀@r²SCAN quasiparticle energies with their ground state, 5 runs (12 atoms): from 45 s (4 k-points, 370 bands, 100 eV screening cutoff) to 19 min (4 k-points, 1,397 bands, 260 eV screening cutoff) on 4 vCPUs, summing to 33 min.", "G₀W₀@r²SCAN quasiparticle energies with their ground state (12 atoms, 48 k-points, 370 bands, 100 eV screening cutoff): 10 min on 16 vCPUs (AMD EPYC).", "r²SCAN single point with band energies, 2 runs (12 atoms, 72 k-points): 7 s (bands at 1 k-point) and 13 s (bands at 16 k-points) on 4 vCPUs (AMD EPYC).", "r²SCAN+SOC single point with band energies (12 atoms, 72 k-points, with a search for the band edges): 55 s on 16 vCPUs (AMD EPYC).", "Together these used 5.1 vCPU-hours."]}}